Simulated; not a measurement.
{"material": "Zr₂Ni on AlGaN₂(10-10)", "family": "contacts to nitride semiconductors", "design": {"semiconductor": "AlGaN2", "face": "(10-10)", "contact": "Zr2Ni"}, "name": "Zr₂Ni on AlGaN₂(10-10)", "semiconductor": "AlGaN2", "semiconductor_face": "(10-10)", "contact": "Zr2Ni", "contact_structure": "relaxed from COD 1539772", "contact_space_group": "I4/mcm", "spin": "none, so any magnetic order is left out", "terminating_element": null, "segregated_element": null, "method": "Periodic cells of alternating semiconductor and contact, each with two interfaces and its own orientation of the contact, which takes the strain. The learned potential PET-MAD chose each cell's endings and arrangement. Our DFT code then relaxed all but the semiconductor's middle in r²SCAN (PAW, 480 eV). A barrier joins r²SCAN's Fermi level to the bulk's HSE06 band edges through the electrostatic potential in that middle, with spin–orbit coupling in the valence edge. It is the named face's, and the interface energy is the mean of that face's and the opposite one's. The interface energy is against the bulk semiconductor and the strained contact, whose strain energy is the learned potential's, at the chemical potentials given, which are in the middle of any range that is left free, and against the pure element for any added atoms. That with no reservoir has each cell at the potentials that favour it least, of those that the two crystals allow with the difference between the two mixed elements held as given. A relaxation has settled once its forces are under 0.12 eV/Å and the next step promises under 0.03 eV, or once they are under 0.35 eV/Å and two steps have gained under 0.03 eV.", "check_against_measurements": {"summary": "This method failed its comparison with measurements on such contacts. Against published electron barriers of 13 contacts on GaN and AlN, it was 1.16 eV off (root mean square), though studies of n-type and p-type layers differ by more than that among themselves. Within one study, the difference between two contacts was 1.00 eV off, which is worse than the 0.42 eV of predicting none. AlGaN₂, BN, most compounds and interface energies are unchecked. That comparison came before the search was made to favour stoichiometric faces, and a rerun of most of its cases was still worse than predicting none. The calculated gaps of GaN and AlN are 3.15 and 5.61 eV, against a measured 3.43 (Liu et al., MRS Proceedings) and 6.02 (Physical Review B 82, 075208, 2010). So these values are this method's, and aren't known to be a real contact's.", "properties": {}}, "notes": ["this face is nonpolar, but the ordered crystal's two sides differ, so the barrier is one side's, and is rough, as the potential's slope in the semiconductor's middle is followed in a straight line to the face", "every interface is clean and at 0 K; the search lets the outer 3 to 4 Å of each crystal mix, which for a reactive metal can take up most or all of the contact, as that may be only 11 Å thick", "the search is short and can miss the lowest arrangement, and the barriers have no image lowering or band bending", "the k-mesh is shifted to leave out the zone's centre, so states at a band's very edge aren't sampled; a negative barrier means that the Fermi level lies in the band, and its size is rough", "VASP supplied the band edges' small steps from the k-mesh to the true extrema, and the spin–orbit shift", "the two mixed elements' chemical potentials differ as the energies of formation of AlN and GaN do, or as nearly as the contact allows", "in choosing the cells, any more or less N than a stoichiometric face has was priced at whichever end of the semiconductor's range of chemical potentials favours it least", "AlGaN₂ is an ordered crystal, which stands for the alloy with equal parts"], "caution": "Some of these results are doubtful; see the notes after them.", "electron_barrier_eV": 1.95, "hole_barrier_eV": 2.23, "hse06_band_gap_eV": 4.18, "interface_energy_J_per_m2": -1.07, "interface_energy_with_no_reservoir_J_per_m2": -0.66, "values_are": "means over the cells", "cells_without_a_result": 0, "barrier_standard_error_eV": 0.19, "barrier_standard_error_is": "from the 0.27 eV by which such a contact's cells usually scatter", "chemical_potentials_against_the_elements_eV": {"Al": -2.6, "Ga": -0.65, "N": -0.65, "Zr": -0.23, "Ni": -0.47}, "cells": [{"contact_face": "(100)", "contact_strains_percent": [-2.8, -2.8], "area_angstrom2": 32.1, "formula": "Al16Ga18N36Ni6Zr16", "electron_barrier_eV": 1.81, "hole_barrier_eV": 2.37, "interface_energy_J_per_m2": -1.35, "rough_electron_barrier_at_the_opposite_face_eV": 1.22, "k_mesh": [6, 4, 1], "largest_force_eV_per_angstrom": 0.1, "relaxation_settled": true, "thickest_mixed_layer_angstrom": 2.4, "contact_atoms": 22, "contact_atoms_over_3.6_angstrom_from_the_semiconductors": 8, "structure_from_the_learned_potential": {"lattice_angstrom": [[0.0, 5.098, 0.0], [-6.291, 0.0, 0.0], [3.22, -0.091, 36.86]], "species": ["Ni", "Ni", "Zr", "Ga", "Zr", "Zr", "N", "Zr", "Ga", "N", "N", "Al", "N", "Al", "N", "N", "N", "Ga", "Ga", "Al", "N", "Al", "N", "Ga", "N", "Ga", "N", "Al", "N", "Al", "N", "Ga", "N", "Ga", "N", "Al", "N", "Al", "N", "Ga", "N", "Ga", "N", "Al", "N", "Al", "N", "Ga", "N", "Ga", "N", "Al", "N", "Al", "N", "Ga", "N", "Ga", "N", "Al", "Al", "N", "N", "N", "N", "Ga", "Ga", "Al", "Al", "N", "N", "N", "N", "Ga", "Zr", "N", "Zr", "Ga", "Zr", "Zr", "Ni", "Ni", "Zr", "Zr", "Zr", "Zr", "Ni", "Ni", "Zr", "Zr", "Zr", "Zr"], "cartesian_positions_angstrom": [[-1.521, 4.157, -14.245], [-1.476, 1.401, -14.175], [-3.455, 2.704, -13.531], [-6.29, 2.899, -12.901], [-6.213, 0.339, -12.042], [-3.106, 0.125, -11.701], [-3.276, 3.076, -11.424], [-1.481, 2.704, -10.563], [-4.884, 2.554, -10.537], [-4.72, 0.541, -10.475], [-1.468, 0.511, -10.46], [-4.721, 5.093, -8.656], [-4.738, 3.193, -8.683], [-1.552, 5.132, -8.588], [-1.567, 3.237, -8.568], [-3.151, 0.581, -7.743], [-6.27, 0.586, -7.719], [-3.171, 2.537, -7.716], [-6.267, 2.539, -7.682], [-6.286, 0.01, -5.88], [-6.286, 3.217, -5.905], [-3.148, 0.008, -5.892], [-3.154, 3.211, -5.926], [-1.573, 2.55, -4.994], [-1.573, 0.584, -4.994], [-4.718, 2.55, -4.994], [-4.718, 0.584, -4.994], [-4.718, 0.012, -3.178], [-4.718, 3.217, -3.178], [-1.573, 0.012, -3.178], [-1.573, 3.217, -3.178], [-6.291, 2.55, -2.27], [-6.291, 0.584, -2.27], [-3.145, 2.55, -2.27], [-3.145, 0.584, -2.27], [-3.145, 0.012, -0.454], [-3.145, 3.217, -0.454], [-6.291, 0.012, -0.454], [-6.291, 3.217, -0.454], [-4.718, 2.55, 0.454], [-4.718, 0.584, 0.454], [-1.573, 2.55, 0.454], [-1.573, 0.584, 0.454], [-1.573, 0.012, 2.27], [-1.573, 3.217, 2.27], [-4.718, 0.012, 2.27], [-4.718, 3.217, 2.27], [-3.145, 2.55, 3.178], [-3.145, 0.584, 3.178], [-6.291, 2.55, 3.178], [-6.291, 0.584, 3.178], [-6.291, 0.012, 4.994], [-6.291, 3.217, 4.994], [-3.145, 0.012, 4.994], [-3.145, 3.217, 4.994], [-1.574, 2.553, 5.893], [-1.572, 0.59, 5.901], [-4.718, 2.551, 5.894], [-4.717, 0.588, 5.906], [-1.564, 5.111, 7.697], [-4.714, 5.106, 7.706], [-4.724, 3.214, 7.727], [-1.583, 3.218, 7.732], [-3.131, 0.589, 8.608], [-6.287, 0.59, 8.615], [-0.01, 2.548, 8.615], [-3.156, 2.55, 8.623], [-3.098, 5.141, 10.4], [-6.28, 5.144, 10.421], [-0.02, 3.24, 10.446], [-3.217, 3.228, 10.476], [-4.677, 0.596, 11.262], [-1.534, 0.622, 11.35], [-4.79, 2.552, 11.429], [-1.612, 2.697, 11.722], [-2.628, 3.975, 13.3], [-4.328, 0.068, 13.301], [-5.918, 2.691, 13.927], [-1.159, 0.162, 14.008], [-3.064, 2.609, 14.791], [-5.147, 1.266, 15.76], [-5.142, 4.002, 15.781], [-2.839, 0.098, 16.824], [-0.798, 2.637, 16.807], [-3.88, 2.649, 18.019], [-5.943, 0.098, 18.145], [-1.732, 3.931, 19.126], [-1.734, 1.353, 19.126], [-5.87, 2.642, 20.25], [-3.873, 0.102, 20.225], [-0.718, 0.079, 21.647], [-2.652, 2.637, 21.273]]}, "structure_relaxed_in_r2scan": {"lattice_angstrom": [[0.0, 5.098, 0.0], [-6.291, 0.0, 0.0], [3.39, -0.213, 36.84]], "species": ["Ni", "Ni", "Zr", "Ga", "Zr", "Zr", "N", "Zr", "Ga", "N", "N", "Al", "N", "Al", "N", "N", "N", "Ga", "Ga", "Al", "N", "Al", "N", "Ga", "N", "Ga", "N", "Al", "N", "Al", "N", "Ga", "N", "Ga", "N", "Al", "N", "Al", "N", "Ga", "N", "Ga", "N", "Al", "N", "Al", "N", "Ga", "N", "Ga", "N", "Al", "N", "Al", "N", "Ga", "N", "Ga", "N", "Al", "Al", "N", "N", "N", "N", "Ga", "Ga", "Al", "Al", "N", "N", "N", "N", "Ga", "Zr", "N", "Zr", "Ga", "Zr", "Zr", "Ni", "Ni", "Zr", "Zr", "Zr", "Zr", "Ni", "Ni", "Zr", "Zr", "Zr", "Zr"], "cartesian_positions_angstrom": [[-1.537, 4.29, -14.288], [-1.533, 1.493, -14.25], [-3.492, 2.897, -13.582], [-6.348, 2.914, -13.014], [-6.239, 0.362, -11.958], [-3.122, 0.311, -11.696], [-3.329, 3.047, -11.486], [-1.495, 2.88, -10.645], [-4.936, 2.602, -10.529], [-4.706, 0.584, -10.439], [-1.441, 0.438, -10.457], [-4.722, 5.102, -8.649], [-4.737, 3.21, -8.658], [-1.551, 5.131, -8.593], [-1.568, 3.234, -8.568], [-3.147, 0.59, -7.729], [-6.272, 0.6, -7.704], [-3.166, 2.547, -7.735], [-6.28, 2.551, -7.696], [-6.287, 0.011, -5.894], [-6.287, 3.217, -5.891], [-3.147, 0.009, -5.906], [-3.152, 3.21, -5.912], [-1.573, 2.55, -4.994], [-1.573, 0.584, -4.994], [-4.718, 2.55, -4.994], [-4.718, 0.584, -4.994], [-4.718, 0.012, -3.178], [-4.718, 3.217, -3.178], [-1.573, 0.012, -3.178], [-1.573, 3.217, -3.178], [-6.291, 2.55, -2.27], [-6.291, 0.584, -2.27], [-3.145, 2.55, -2.27], [-3.145, 0.584, -2.27], [-3.145, 0.012, -0.454], [-3.145, 3.217, -0.454], [-6.291, 0.012, -0.454], [-6.291, 3.217, -0.454], [-4.718, 2.55, 0.454], [-4.718, 0.584, 0.454], [-1.573, 2.55, 0.454], [-1.573, 0.584, 0.454], [-1.573, 0.012, 2.27], [-1.573, 3.217, 2.27], [-4.718, 0.012, 2.27], [-4.718, 3.217, 2.27], [-3.145, 2.55, 3.178], [-3.145, 0.584, 3.178], [-6.291, 2.55, 3.178], [-6.291, 0.584, 3.178], [-6.291, 0.012, 4.994], [-6.291, 3.217, 4.994], [-3.145, 0.012, 4.994], [-3.145, 3.217, 4.994], [-1.575, 2.552, 5.906], [-1.571, 0.589, 5.893], [-4.718, 2.549, 5.904], [-4.716, 0.586, 5.896], [-1.566, 5.117, 7.707], [-4.712, 5.114, 7.716], [-4.724, 3.219, 7.713], [-1.586, 3.222, 7.723], [-3.132, 0.602, 8.603], [-6.286, 0.603, 8.597], [-0.009, 2.558, 8.63], [-3.16, 2.558, 8.642], [-3.1, 5.147, 10.419], [-6.282, 5.148, 10.415], [-0.016, 3.247, 10.435], [-3.225, 3.243, 10.46], [-4.692, 0.61, 11.25], [-1.522, 0.647, 11.316], [-4.792, 2.561, 11.462], [-1.624, 2.71, 11.715], [-2.72, 4.02, 13.247], [-4.416, 0.073, 13.282], [-6.028, 2.718, 13.932], [-1.262, 0.22, 13.984], [-3.133, 2.626, 14.748], [-5.235, 1.302, 15.759], [-5.223, 4.042, 15.77], [-2.902, 0.102, 16.72], [-0.88, 2.686, 16.858], [-3.947, 2.653, 17.958], [-5.959, 0.13, 18.113], [-1.797, 3.993, 19.089], [-1.803, 1.353, 19.082], [-5.963, 2.673, 20.189], [-4.012, 0.126, 20.171], [-0.867, 0.132, 21.82], [-2.691, 2.68, 21.076]]}}, {"contact_face": "(112)", "contact_strains_percent": [3.1, -3.3], "area_angstrom2": 48.1, "formula": "Al27Ga29N58Ni10Zr21", "electron_barrier_eV": 2.09, "hole_barrier_eV": 2.09, "interface_energy_J_per_m2": -0.79, "rough_electron_barrier_at_the_opposite_face_eV": 1.58, "k_mesh": [6, 4, 1], "largest_force_eV_per_angstrom": 0.094, "relaxation_settled": true, "thickest_mixed_layer_angstrom": 2.8, "contact_atoms": 31, "contact_atoms_over_3.6_angstrom_from_the_semiconductors": 12, "structure_from_the_learned_potential": {"lattice_angstrom": [[0.0, 5.098, 0.0], [-9.436, 0.0, 0.0], [-3.144, 0.798, 38.02]], "species": ["Zr", "Zr", "Ni", "Ni", "Zr", "Zr", "Zr", "Zr", "N", "Ga", "Ga", "N", "N", "N", "Al", "N", "N", "Al", "Al", "N", "N", "Ga", "Ga", "N", "Ga", "N", "N", "Al", "Al", "Al", "N", "N", "N", "N", "Ga", "Ga", "Ga", "Al", "N", "Al", "N", "Al", "N", "Ga", "N", "Ga", "N", "Ga", "N", "Al", "N", "Al", "N", "Al", "N", "Ga", "N", "Ga", "N", "Ga", "N", "Al", "N", "Al", "N", "Al", "N", "Ga", "N", "Ga", "N", "Ga", "N", "Al", "N", "Al", "N", "Al", "N", "Ga", "N", "Ga", "N", "Ga", "N", "Al", "N", "Al", "N", "Al", "N", "Ga", "N", "Ga", "N", "Ga", "N", "Al", "Al", "Al", "N", "N", "N", "N", "N", "Ga", "Ga", "N", "Ga", "Al", "Al", "N", "N", "Al", "N", "N", "N", "N", "Ga", "Ga", "Zr", "Zr", "Zr", "Ga", "Ni", "Ni", "N", "Zr", "Zr", "Ni", "Ni", "Zr", "Zr", "Zr", "Zr", "Ni", "Ni", "Zr", "Zr", "Zr", "Zr", "Ni", "Ni", "Zr", "Zr"], "cartesian_positions_angstrom": [[-6.289, 2.576, -16.654], [-1.576, 3.61, -15.946], [-4.158, 2.626, -15.19], [-8.419, 2.624, -15.186], [-4.622, 0.11, -14.658], [-7.96, 0.107, -14.656], [-1.575, 0.973, -14.138], [-6.294, 2.573, -13.428], [-6.291, 0.445, -13.279], [-3.018, 3.252, -13.252], [-0.131, 3.25, -13.253], [-9.381, 0.216, -13.127], [-3.2, 0.219, -13.127], [-6.292, 3.193, -11.413], [-6.291, 5.092, -11.384], [-0.004, 3.212, -11.311], [-3.142, 3.212, -11.311], [-9.421, 5.109, -11.257], [-3.158, 5.109, -11.257], [-4.748, 0.58, -10.446], [-7.834, 0.58, -10.445], [-4.72, 2.532, -10.45], [-7.863, 2.532, -10.45], [-1.572, 0.588, -10.418], [-1.573, 2.537, -10.427], [-7.859, 3.203, -8.649], [-4.724, 3.203, -8.649], [-4.73, 5.098, -8.608], [-7.851, 5.097, -8.608], [-1.572, 5.098, -8.589], [-1.573, 3.207, -8.624], [-3.154, 0.579, -7.722], [-9.428, 0.579, -7.722], [-6.291, 0.579, -7.714], [-9.433, 2.544, -7.713], [-3.149, 2.544, -7.714], [-6.291, 2.542, -7.714], [-6.29, 0.007, -5.888], [-6.291, 3.211, -5.911], [-3.147, 0.008, -5.891], [-3.148, 3.212, -5.91], [-9.434, 0.008, -5.89], [-9.435, 3.212, -5.91], [-7.864, 2.55, -4.994], [-7.864, 0.584, -4.994], [-4.718, 2.55, -4.994], [-4.718, 0.584, -4.994], [-1.573, 2.55, -4.994], [-1.573, 0.584, -4.994], [-4.718, 0.012, -3.178], [-4.718, 3.217, -3.178], [-1.573, 0.012, -3.178], [-1.573, 3.217, -3.178], [-7.864, 0.012, -3.178], [-7.864, 3.217, -3.178], [-6.291, 2.55, -2.27], [-6.291, 0.584, -2.27], [-3.145, 2.55, -2.27], [-3.145, 0.584, -2.27], [-9.436, 2.55, -2.27], [-9.436, 0.584, -2.27], [-3.145, 0.012, -0.454], [-3.145, 3.217, -0.454], [-9.436, 0.012, -0.454], [-9.436, 3.217, -0.454], [-6.291, 0.012, -0.454], [-6.291, 3.217, -0.454], [-4.718, 2.55, 0.454], [-4.718, 0.584, 0.454], [-1.573, 2.55, 0.454], [-1.573, 0.584, 0.454], [-7.864, 2.55, 0.454], [-7.864, 0.584, 0.454], [-1.573, 0.012, 2.27], [-1.573, 3.217, 2.27], [-7.864, 0.012, 2.27], [-7.864, 3.217, 2.27], [-4.718, 0.012, 2.27], [-4.718, 3.217, 2.27], [-3.145, 2.55, 3.178], [-3.145, 0.584, 3.178], [-9.436, 2.55, 3.178], [-9.436, 0.584, 3.178], [-6.291, 2.55, 3.178], [-6.291, 0.584, 3.178], [-9.436, 0.012, 4.994], [-9.436, 3.217, 4.994], [-6.291, 0.012, 4.994], [-6.291, 3.217, 4.994], [-3.145, 0.012, 4.994], [-3.145, 3.217, 4.994], [-1.568, 2.554, 5.899], [-1.572, 0.589, 5.905], [-7.868, 2.554, 5.9], [-7.864, 0.589, 5.906], [-4.718, 2.551, 5.888], [-4.719, 0.588, 5.899], [-4.717, 5.105, 7.695], [-1.563, 5.113, 7.707], [-7.872, 5.113, 7.708], [-4.718, 3.213, 7.719], [-7.878, 3.219, 7.733], [-1.558, 3.219, 7.732], [-3.148, 0.588, 8.607], [-6.288, 0.588, 8.608], [-3.134, 2.547, 8.596], [-6.302, 2.547, 8.598], [-9.436, 0.598, 8.632], [0.0, 2.563, 8.676], [-3.13, 5.112, 10.396], [-6.304, 5.113, 10.397], [-3.118, 3.223, 10.421], [-6.318, 3.224, 10.422], [-9.434, 5.15, 10.433], [-0.0, 3.257, 10.524], [-1.577, 0.641, 11.299], [-7.859, 0.642, 11.3], [-4.717, 0.482, 11.353], [-7.869, 2.698, 11.534], [-1.567, 2.7, 11.536], [-4.717, 2.557, 11.58], [-1.829, 0.493, 13.373], [-7.608, 0.494, 13.377], [-4.721, 4.582, 13.582], [-2.559, 3.094, 13.783], [-6.877, 3.093, 13.785], [-0.001, 0.257, 14.379], [-4.715, 2.036, 14.825], [0.001, 3.131, 14.66], [-7.136, 2.0, 16.052], [-2.297, 2.005, 16.055], [-6.227, 4.57, 16.129], [-3.203, 4.571, 16.125], [0.005, 0.626, 16.551], [-4.72, 2.031, 17.71], [-2.27, 0.738, 18.318], [-7.161, 0.742, 18.321], [-1.506, 3.272, 18.301], [-7.927, 3.274, 18.301], [-4.715, 4.543, 19.111], [-0.0, 0.787, 19.775], [-7.115, 4.633, 20.639], [-2.316, 4.632, 20.641], [-6.266, 1.99, 20.692], [-3.162, 1.993, 20.69]]}, "structure_relaxed_in_r2scan": {"lattice_angstrom": [[0.0, 5.098, 0.0], [-9.436, 0.0, 0.0], [-3.144, 0.827, 38.01]], "species": ["Zr", "Zr", "Ni", "Ni", "Zr", "Zr", "Zr", "Zr", "N", "Ga", "Ga", "N", "N", "N", "Al", "N", "N", "Al", "Al", "N", "N", "Ga", "Ga", "N", "Ga", "N", "N", "Al", "Al", "Al", "N", "N", "N", "N", "Ga", "Ga", "Ga", "Al", "N", "Al", "N", "Al", "N", "Ga", "N", "Ga", "N", "Ga", "N", "Al", "N", "Al", "N", "Al", "N", "Ga", "N", "Ga", "N", "Ga", "N", "Al", "N", "Al", "N", "Al", "N", "Ga", "N", "Ga", "N", "Ga", "N", "Al", "N", "Al", "N", "Al", "N", "Ga", "N", "Ga", "N", "Ga", "N", "Al", "N", "Al", "N", "Al", "N", "Ga", "N", "Ga", "N", "Ga", "N", "Al", "Al", "Al", "N", "N", "N", "N", "N", "Ga", "Ga", "N", "Ga", "Al", "Al", "N", "N", "Al", "N", "N", "N", "N", "Ga", "Ga", "Zr", "Zr", "Zr", "Ga", "Ni", "Ni", "N", "Zr", "Zr", "Ni", "Ni", "Zr", "Zr", "Zr", "Zr", "Ni", "Ni", "Zr", "Zr", "Zr", "Zr", "Ni", "Ni", "Zr", "Zr"], "cartesian_positions_angstrom": [[-6.291, 2.572, -16.624], [-1.573, 3.644, -15.968], [-4.159, 2.646, -15.178], [-8.422, 2.646, -15.178], [-4.617, 0.069, -14.671], [-7.965, 0.069, -14.671], [-1.573, 1.012, -14.188], [-6.291, 2.567, -13.457], [-6.291, 0.445, -13.288], [-3.009, 3.27, -13.25], [-0.137, 3.27, -13.25], [-9.392, 0.237, -13.123], [-3.19, 0.237, -13.123], [-6.291, 3.197, -11.411], [-6.291, 5.092, -11.403], [-0.008, 3.226, -11.292], [-3.138, 3.226, -11.292], [-9.425, 5.125, -11.271], [-3.157, 5.125, -11.271], [-4.751, 0.589, -10.439], [-7.83, 0.589, -10.439], [-4.723, 2.542, -10.463], [-7.859, 2.542, -10.463], [-1.573, 0.602, -10.404], [-1.573, 2.551, -10.424], [-7.856, 3.209, -8.638], [-4.725, 3.209, -8.638], [-4.732, 5.104, -8.623], [-7.85, 5.104, -8.623], [-1.573, 5.106, -8.6], [-1.573, 3.215, -8.603], [-3.156, 0.585, -7.715], [-9.426, 0.584, -7.715], [-6.291, 0.584, -7.708], [-9.43, 2.549, -7.719], [-3.152, 2.549, -7.719], [-6.291, 2.546, -7.72], [-6.291, 0.008, -5.897], [-6.291, 3.211, -5.904], [-3.148, 0.009, -5.9], [-3.148, 3.212, -5.902], [-9.434, 0.009, -5.9], [-9.434, 3.212, -5.902], [-7.864, 2.55, -4.994], [-7.864, 0.584, -4.994], [-4.718, 2.55, -4.994], [-4.718, 0.584, -4.994], [-1.573, 2.55, -4.994], [-1.573, 0.584, -4.994], [-4.718, 0.012, -3.178], [-4.718, 3.217, -3.178], [-1.573, 0.012, -3.178], [-1.573, 3.217, -3.178], [-7.864, 0.012, -3.178], [-7.864, 3.217, -3.178], [-6.291, 2.55, -2.27], [-6.291, 0.584, -2.27], [-3.145, 2.55, -2.27], [-3.145, 0.584, -2.27], [-9.436, 2.55, -2.27], [-9.436, 0.584, -2.27], [-3.145, 0.012, -0.454], [-3.145, 3.217, -0.454], [-9.436, 0.012, -0.454], [-9.436, 3.217, -0.454], [-6.291, 0.012, -0.454], [-6.291, 3.217, -0.454], [-4.718, 2.55, 0.454], [-4.718, 0.584, 0.454], [-1.573, 2.55, 0.454], [-1.573, 0.584, 0.454], [-7.864, 2.55, 0.454], [-7.864, 0.584, 0.454], [-1.573, 0.012, 2.27], [-1.573, 3.217, 2.27], [-7.864, 0.012, 2.27], [-7.864, 3.217, 2.27], [-4.718, 0.012, 2.27], [-4.718, 3.217, 2.27], [-3.145, 2.55, 3.178], [-3.145, 0.584, 3.178], [-9.436, 2.55, 3.178], [-9.436, 0.584, 3.178], [-6.291, 2.55, 3.178], [-6.291, 0.584, 3.178], [-9.436, 0.012, 4.994], [-9.436, 3.217, 4.994], [-6.291, 0.012, 4.994], [-6.291, 3.217, 4.994], [-3.145, 0.012, 4.994], [-3.145, 3.217, 4.994], [-1.566, 2.552, 5.912], [-1.568, 0.589, 5.892], [-7.87, 2.552, 5.912], [-7.868, 0.589, 5.892], [-4.718, 2.551, 5.902], [-4.718, 0.59, 5.887], [-4.718, 5.111, 7.701], [-1.557, 5.113, 7.709], [-7.879, 5.113, 7.709], [-4.718, 3.216, 7.715], [-7.884, 3.218, 7.726], [-1.552, 3.218, 7.726], [-3.133, 0.594, 8.573], [-6.303, 0.594, 8.573], [-3.132, 2.548, 8.613], [-6.303, 2.548, 8.613], [-9.436, 0.597, 8.635], [0.0, 2.563, 8.702], [-3.123, 5.127, 10.38], [-6.313, 5.127, 10.379], [-3.109, 3.241, 10.412], [-6.327, 3.241, 10.412], [-9.436, 5.147, 10.464], [0.0, 3.249, 10.535], [-1.582, 0.641, 11.312], [-7.854, 0.641, 11.312], [-4.718, 0.588, 11.176], [-7.855, 2.684, 11.554], [-1.58, 2.684, 11.554], [-4.718, 2.567, 11.575], [-1.852, 0.416, 13.393], [-7.582, 0.416, 13.393], [-4.717, 4.566, 13.734], [-2.534, 3.056, 13.79], [-6.9, 3.056, 13.79], [0.001, 0.227, 14.359], [-4.717, 2.041, 14.83], [0.001, 3.099, 14.75], [-7.163, 1.992, 16.073], [-2.27, 1.992, 16.073], [-6.224, 4.595, 16.188], [-3.21, 4.595, 16.188], [0.002, 0.614, 16.547], [-4.717, 2.065, 17.748], [-2.293, 0.758, 18.329], [-7.14, 0.758, 18.329], [-1.512, 3.301, 18.281], [-7.921, 3.301, 18.281], [-4.716, 4.554, 19.141], [0.001, 0.822, 19.756], [-7.156, 4.647, 20.602], [-2.278, 4.647, 20.602], [-6.278, 2.01, 20.697], [-3.156, 2.01, 20.698]]}}], "notes_on_the_results": {"notes": ["in cell 1 one or more of the contact's atoms have at least four N neighbours, as in their nitride, which the mixed layer's thickness can miss; the barrier is that of this reacted interface", "in all of its cells the two crystals have mixed, so the interface isn't abrupt: the barrier there is that of the mixed layer found, and not of the contact's own crystal and face, and the interface energy includes the heat of that reaction, as far as this thin cell and short search let it go", "the search could add or remove atoms at the chemical potentials given, as if from a reservoir, and the interface energy includes what that gained; had the two crystals been their only source, with pure elements left over or the alloy's proportions shifted, the same cells would give −0.66 J/m², or less if those elements reacted in turn"]}, "run_times": ["structure search with the learned potential PET-MAD, 5 runs (92 to 145 atoms): 424 to 663 s each on 16 vCPUs (AMD EPYC, Intel Xeon).", "r²SCAN relaxation in our DFT code, 2 runs (92 to 145 atoms): 336 to 360 s each on 16 vCPUs (Intel Xeon).", "r²SCAN single point in our DFT code (92 atoms): 599 s on 16 vCPUs (Intel Xeon).", "r²SCAN single point in our DFT code (145 atoms): 269 s on 16 vCPUs (Intel Xeon)."]}